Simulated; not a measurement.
{"formula": "CsAg2SbSe4", "space_group": "I222", "property": "effective masses", "method": {"name": "r²SCAN+rVV10 without spin–orbit coupling or phonons, as the bare bands' conductivity masses, averaged over each edge's carriers at 300 K", "program": "The DFT code and BoltzTraP2 26.3.1"}, "notes": ["A carrier's mass is the harmonic mean over directions.", "The distance to the next band is the least at one k-point, among the states within 0.1 eV of the edge.", "Coordinates of k are in the reciprocal axes of the conventional cell.", "The remaining notes are on the crystal's structure and ground state.", "r²SCAN+rVV10 puts Cu's and Ag's filled d levels too high, so such a compound's gap is typically 0.6 to 1.1 eV too narrow, and can close."], "caution": "Some of these results are doubtful; see the notes after them.", "values": {"electron_mass_mₑ": 0.72, "electron_masses_by_direction_mₑ": {"along a": 0.65, "along c": 0.69, "along b": 0.87}, "electron_density_of_states_mass_mₑ": 0.71, "effective_density_of_conduction_states_at_300_K_per_cm3": 1.5e+19, "conduction_bottom_at": "zone-boundary point k = (0, 0, 1)", "distance_to_the_next_conduction_band_eV": 1.42, "hole_mass_mₑ": 0.49, "hole_masses_by_direction_mₑ": {"along b": 0.37, "along a": 0.56, "along c": 0.62}, "hole_density_of_states_mass_mₑ": 0.49, "effective_density_of_valence_states_at_300_K_per_cm3": 8.5e+18, "valence_top_at": "zone-boundary point k = (0, 0, 1)", "distance_to_the_next_valence_band_eV": 0.94}, "structure": {"cell": {"a": 6.934, "b": 8.029, "c": 8.966}, "sites": [["Cs", "2a", 0, 0, 0], ["Ag", "4j", 0, 0.5, 0.1684], ["Sb", "2c", 0, 0, 0.5], ["Se", "8k", 0.2043, 0.1836, 0.3394]], "relaxed_in": "r²SCAN+rVV10", "starting_structure": "a calculated one from the Alexandria database"}, "ground_state": {"method": "r²SCAN+rVV10", "program": "dft", "energy_above_hull_meV_per_atom": 44, "magnetic_order": "none"}, "notes_on_the_results": {"notes": ["The gap of these bands, 0.71 eV, is well under HSE06's with spin–orbit coupling, 1.33, so their edges may be other states than the real ones, or have other shapes."], "on_the_method": {"known_error": "These bands' gap is far from HSE06's, which our tests don't cover, and a light band's mass can then be off by a factor of two or more."}}, "run_times": {"this_property": ["r²SCAN+rVV10 single point with band energies, 2 runs (8 atoms, 96 k-points): 19 s (bands at 4 k-points) and 36 s (bands at 46 k-points) on 4 vCPUs (Intel Xeon).", "r²SCAN+rVV10 single point with band energies, 4 runs (8 atoms, 96 k-points): from 12 s to 45 s (both of those: bands at 320 k-points) on 16 vCPUs, summing to 99 s.", "BoltzTraP2, band interpolation and Boltzmann transport (8 atoms, 2 bands, 310 irreducible k-points): 10 s on 4 vCPUs (Intel Xeon).", "Together these used 31 vCPU-minutes."]}}